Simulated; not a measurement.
{"formula": "BaCuOsO5", "space_group": "C2/c", "property": "relaxed structure and formation energy", "method": {"name": "r²SCAN", "program": "dft", "known_error": "On oxides and halides in our tests, it missed measured formation enthalpies by 0.07 eV per atom and volumes by 1% on average. Its competing phases and elements may have used any of our builds. Put on one zero, their energies agreed within 0.13 meV per atom in nine of ten, but about one magnetic run in fifty ended in another state."}, "notes": ["A learned potential took the relaxation's first steps, and DFT finished it. No distortion of lower symmetry was looked for, except any that an order of spins or orbitals brings, so the crystal may be unstable against one.", "The values with spin–orbit coupling rest on a further run, with no atom moved and the spins started along c. All the others leave it out.", "The hull is built from a list of measured and predicted phases of these elements, in the same method. Most of those were relaxed by a learned potential and then loosely by DFT, which in a few left the potential's cell as it was.", "In our tests the cohesive energies of 22 transition metals missed by 0.4 eV per atom on average, and a compound carries its elements' errors in proportion.", "The states at the Fermi level are averaged over about 0.1 eV.", "A label such as O1 counts that element's sites, in the structure's order.", "The formation energy is relative to bcc Ba, fcc Cu, hcp Os and O₂ molecules.", "Our list of phases has no other structure of this formula, so none was compared.", "r²SCAN binds monovalent Cu in oxides too weakly against divalent Cu and the metal, by about 0.1 eV for each Cu atom in our test against measurement. So it makes Cu₂O unstable against CuO and Cu, though the real one is stable.", "Without a U, r²SCAN can turn an insulating oxide or halide with moments into a metal.", "r²SCAN can give a metal moments that are too large, or that the real one lacks, and can choose the wrong order."], "caution": "Some of these results are doubtful; see the notes after them.", "values": {"formation_energy_eV_per_atom": -1.586, "energy_above_hull_meV_per_atom": 42, "cohesive_energy_eV_per_atom": 5.12, "band_gap_eV": 0.0, "states_at_fermi_level_per_eV_per_atom": 0.38, "unenhanced_sommerfeld_coefficient_mJ_per_K2_per_mol_of_atoms": 0.88, "density_g_per_cm3": 7.16, "volume_Å3_per_atom": 13.66, "magnetic_order": "antiferromagnetic", "kind_of_order_is_decided_in_this_method": false, "net_moment_μB_per_formula_unit": 0.0, "formation_energy_with_spin_orbit_eV_per_atom": -1.591, "band_gap_with_spin_orbit_eV": 0.0, "states_at_fermi_level_with_spin_orbit_per_eV_per_atom": 0.35, "dimensions_of_bonding": 3, "is_polar": false, "nearest_neighbours_Å": {"Os–O": 1.88, "Cu–O": 1.92, "Ba–O": 2.62}, "neighbours": {"Ba": "9 O (7 at 2.62 to 2.77 and 2 at 3.25 Å) [2 more O at 3.73 Å]", "Cu": "4 O (2 at 1.92 and 2 at 1.99 Å) [CuO₄ tetrahedron, angles 102 to 119°]", "Os": "6 O (2 at 1.88, 2 at 1.89 and 2 at 1.91 Å) [OsO₆ octahedron]", "O1": "2 Os at 1.89 Å (150° apart) and 1 Ba at 2.72 Å", "O2": "1 Os at 1.88 Å, 1 Cu at 1.92 Å (Os–O–Cu 132°) and 2 Ba at 2.62 and 2.77 Å", "O3": "1 Os at 1.91 Å, 1 Cu at 1.99 Å (Os–O–Cu 143°) and 2 Ba at 2.65 and 3.25 Å"}, "shortest_distances_of_other_pairs_Å": {"Ba–Cu": 3.32, "Cu–Os": 3.47, "Ba–Os": 3.58, "Os–Os": 3.66}, "lowest_mixture_of_other_formulas": [{"formula": "BaOs2O6", "space_group": "P-1", "share_of_atoms": 0.375, "formation_energy_eV_per_atom": -1.703, "structure_is_by_analogy": true}, {"formula": "Ba2OsO6", "space_group": "P-3m1", "share_of_atoms": 0.375, "formation_energy_eV_per_atom": -2.123, "structure_is_from": "our own calculations"}, {"formula": "CuO", "space_group": "C2/c", "share_of_atoms": 0.25, "formation_energy_eV_per_atom": -0.771, "structure_is_from": "the Materials Project"}], "energy_above_that_mixture_meV_per_atom": 42}, "structure": {"cell": {"a": 6.688, "b": 9.471, "c": 7.313, "beta": 109.33}, "sites": [["Ba", "4e", 0, 0.3391, 0.25], ["Cu", "4e", 0, 0.6891, 0.25], ["Os", "4a", 0, 0, 0], ["O", "4e", 0, 0.0521, 0.25], ["O", "8f", 0.089, 0.1837, 0.5879], ["O", "8f", 0.2138, 0.4367, 0.9303]], "relaxed_in": "r²SCAN", "before_relaxation": {"source": "a calculated one from the Alexandria database", "space_group": "C2/c", "cell": {"a": 6.868, "b": 9.622, "c": 7.419, "beta": 110.93}, "sites": [["Ba", "4e", 0, 0.3364, 0.25], ["Cu", "4e", 0, 0.6902, 0.25], ["Os", "4a", 0, 0, 0], ["O", "4e", 0, 0.0509, 0.25], ["O", "8f", 0.0888, 0.1847, 0.5887], ["O", "8f", 0.2156, 0.4384, 0.9233]]}}, "notes_on_the_results": {"notes": ["Through its 9 O, Ba shares edges with 4 Ba, 3 Cu and 4 Os, and corners with 2 Cu and 2 Os. Through its 4 O, Cu shares edges with 3 Ba, and corners with 2 Ba and 4 Os. Through its 6 O, Os shares edges with 4 Ba, and corners with 2 Ba, 4 Cu and 2 Os (Os–O–Os 150°).", "The relaxed crystal is itself among the listed phases, one from Alexandria.", "The magnetic order is undecided, since the lowest states are too close to rank with confidence."]}, "run_times": {"relaxation_and_ground_state": ["The learned potential PET-MAD, first guess at the structure, which DFT may not use (16 atoms): 10 s on 4 vCPUs (AMD EPYC).", "r²SCAN single point, 2 runs (16 atoms): 26 s (100 k-points, light settings) and 45 s (48 k-points, spin-polarised) on 4 vCPUs (Intel Xeon).", "r²SCAN single point, 17 runs (spin-polarised): from 7 s (16 atoms, 96 k-points, light settings) to 1.8 min (16 atoms, 432 k-points) on 16 vCPUs, summing to 8.4 min.", "r²SCAN relaxation, 2 runs (16 atoms, spin-polarised): 57 s (192 k-points, 7 steps) and 2.1 min (432 k-points, 5 steps) on 16 vCPUs (Intel Xeon).", "r²SCAN single point with band energies (16 atoms, 432 k-points, bands at 484 k-points, spin-polarised): 2.1 min on 16 vCPUs (Intel Xeon).", "r²SCAN single point with density of states (16 atoms, 100 k-points, 800-point k-mesh for the density of states, spin-polarised): 53 s on 16 vCPUs (Intel Xeon).", "r²SCAN+SOC single point with density of states (16 atoms, 100 k-points, 800-point k-mesh for the density of states): 2.6 min on 16 vCPUs (Intel Xeon).", "Together these used 4.6 vCPU-hours."]}}